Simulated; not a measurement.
{"formula": "CaYSi2", "space_group": "Cmcm", "property": "electric field gradients and quadrupole couplings", "method": {"name": "r²SCAN", "program": "dft", "known_error": "These runs use the DFT code's usual PAW data, as the ground state did."}, "notes": ["The gradients are for atoms at rest. Vzz is the tensor's principal value of largest size. A coupling is the size of eQVzz/h, for the isotope's tabulated quadrupole moment Q (Stone, IAEA, INDC(NDS)-0833, 2021).", "The gradients are those of the magnetic state, whose order, uneven filling of the orbitals or slight distortion can give a site a gradient or an asymmetry that the structure's symmetry forbids. Where it makes a site's atoms differ, the largest is given. An NQR line leaves out the hyperfine field of that order, which would split it."], "caution": "Some of these results are doubtful; see the notes after them.", "values": {"sites": {"Ca": {"Vzz_1e21_V_per_m2": -0.86, "asymmetry": 0.6, "Vzz_axis": "along b", "isotope": "43Ca", "quadrupole_coupling_size_MHz": 0.85, "highest_NQR_line_MHz": 0.175}, "Y": {"Vzz_1e21_V_per_m2": 4.96, "asymmetry": 0.99}, "Si": {"Vzz_1e21_V_per_m2": 2.75, "asymmetry": 0.77}}}, "structure": {"cell": {"a": 4.301, "b": 13.447, "c": 6.381}, "sites": [["Ca", "4c", 0, 0.2256, 0.25], ["Y", "4c", 0, 0.9515, 0.25], ["Si", "8f", 0, 0.4128, 0.5617]], "relaxed_in": "r²SCAN", "starting_structure": "a calculated one from the Alexandria database"}, "ground_state": {"method": "r²SCAN", "program": "dft", "energy_above_hull_meV_per_atom": 35, "magnetic_order": "antiferromagnetic"}, "notes_on_the_results": {"notes": ["At Y and Si, a coarser mesh of k-points may change the gradient by up to a quarter, or by 0.04 × 10²¹ V/m² where it is small.", "Where the asymmetry is near 1, Vzz's sign and axis say little.", "The remaining notes are on the crystal's structure and ground state.", "Only some starts reach its moments, and DFT often gives such a metal moments that the real one lacks, so this one's may not be real."]}, "run_times": {"this_property": ["r²SCAN single point with electric field gradients (16 atoms, 520 k-points, spin-polarised): 61 s on 16 vCPUs (Intel Xeon).", "r²SCAN single point with electric field gradients on a coarser k-mesh as a check (16 atoms, 252 k-points, spin-polarised): 1.7 min on 4 vCPUs (Intel Xeon).", "Together these used 23 vCPU-minutes."]}}